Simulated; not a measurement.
{"formula": "RbSmHgTe3", "space_group": "Cmcm", "property": "orbital make-up of the electronic states", "method": {"name": "r²SCAN+rVV10, with Löwdin's projections of the states", "program": "our DFT code", "known_error": "In our tests on 61 crystals, our DFT code and VASP agreed within 0.05 eV on a centre and 1 point on a share nine times in ten, but another choice of orbitals often changes a share by 10 to 60% of itself, and typically moves a centre by 0.1 eV, or by 0.3 for an early metal's d and 0.7 for a metal's p."}, "notes": ["Our DFT code projects the states on free atoms' orbitals, made orthogonal by Löwdin's method, and our own script averages over energy, so counts and shares are approximate.", "A shell's centre is the mean energy of the middle 80% of its filled states, over all its element's atoms, and its marks are the means around their 10% and 90% points. Its count includes its share of the bonds, so a formally empty shell has one too.", "Energies are from the valence-band top, and states are counted down to −17 eV. A shell may have gaps between its marks, so its centre is a mean and needn't be a level. Weight in a distant band can pull a mark far out, and the centre too.", "The shares of the highest filled and the lowest empty state are means over any states that are degenerate with them. Those within 0.3 eV can differ, since a flatter band nearby can outweigh that state.", "The d shell of Sm is wide enough to take in part of the neighbours' states, so its weight in the filled states can be too high.", "These states are calculated without spin–orbit coupling, which would split Hg 5d, Rb 4p and Te 5p.", "The remaining notes are on the crystal's structure and ground state.", "Sm is calculated as trivalent, with its 4f electrons held in the core, so their moment and levels are left out. Its PAW file is pslibrary's, regenerated with an added f projector that was set by agreement with VASP.", "Sm's empty 4f level may really lie below the conduction band, and narrow the gap.", "The gap in r²SCAN+rVV10 is typically 20 to 30% too narrow, by our tests.", "With spin–orbit coupling a gap in r²SCAN+rVV10 is usually too narrow, so it needn't be nearer the real one than the gap without.", "The ground state's values with spin–orbit coupling are our DFT code's without it, plus the changes that VASP finds in r²SCAN, since our DFT code can't add it with our PAW files that hold 4f electrons in the core."], "caution": "Some of these results are doubtful; see the notes after them.", "structure": {"cell": {"a": 4.513, "b": 15.967, "c": 11.821}, "sites": [["Rb", "4c", 0, 0.2466, 0.25], ["Sm", "4a", 0, 0, 0], ["Hg", "4c", 0, 0.5413, 0.25], ["Te", "4c", 0, 0.9272, 0.25], ["Te", "8f", 0, 0.3665, 0.5491]], "relaxed_in": "r²SCAN+rVV10", "starting_structure": "a calculated one from the Open Quantum Materials Database"}, "values": {"filled_shells": {"Rb 4p": {"electrons_per_atom": 6.0, "centre_eV": -11.3, "lower_mark_eV": -11.5, "upper_mark_eV": -10.8}, "Sm 5d": {"electrons_per_atom": 1.9, "centre_eV": null, "lower_mark_eV": null, "upper_mark_eV": -1.2}, "Hg 5d": {"electrons_per_atom": 9.9, "centre_eV": -7.12, "lower_mark_eV": -7.4, "upper_mark_eV": -6.7}, "Te 5s": {"electrons_per_atom": 1.8, "centre_eV": -10.65, "lower_mark_eV": -11.4, "upper_mark_eV": -8.0}, "Te 5p": {"electrons_per_atom": 4.8, "centre_eV": -1.88, "lower_mark_eV": -4.0, "upper_mark_eV": -0.7}}, "shares_within_0.3_eV_of_the_valence_band_top_percent": {"Te 5p": 93, "Hg 5d": 3, "Sm 5d": 2, "the rest": 2}, "shares_within_0.3_eV_of_the_conduction_band_bottom_percent": {"Te 5p": 31, "Sm 5d": 16, "Te 5s": 6, "the rest": 48}, "shares_of_the_highest_filled_state_percent": {"Te 5p": 96, "Hg 5d": 3, "the rest": 1}, "shares_of_the_lowest_empty_state_percent": {"Te 5p": 27, "Sm 5d": 14, "Te 5s": 9, "the rest": 50}}, "ground_state": {"method": "r²SCAN+rVV10", "program": "our DFT code", "energy_above_hull_meV_per_atom": 0, "magnetic_order_without_4f_moments": "none"}, "notes_on_the_results": {"notes": ["Part of Sm 5d lies far down, among the s bands, which pull its lower mark down to −9.0 eV, and can pull its centre too, which comes out at −2.66 eV, so neither is given as a value.", "The highest energy at which Rb 4p holds most of the states is −11.07 eV, with no empty range between that and the next filled states.", "The rest of the states lies in shells that aren't named, such as most elements' outer s, or in no orbital, as between the atoms. At the conduction-band bottom it is so large that the named shells are a poor description. Most metals' empty p shells aren't projected on, so their neighbours' counts and shares take in part of that weight.", "The remaining notes are on the crystal's structure and ground state.", "The ground state's band edges weren't searched for again with spin–orbit coupling, so its gap with that may be too wide."]}, "run_times": {"this_property": ["Our DFT code, r²SCAN+rVV10 single point with density of states (12 atoms, 108 k-points, 845-point k-mesh for the density of states): 84 s on 16 vCPUs (Intel Xeon)."]}}